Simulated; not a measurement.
{"formula": "Bi7O5F11", "space_group": "C2", "property": "the band gap in LAK, TASK, mTASK or HLE17, semilocal stand-ins for a hybrid", "method": {"name": "a meta-GGA made for gaps, starting from the crystal as relaxed in r²SCAN", "program": "VASP 6.6.1", "settings": {"functional": "mTASK"}, "run_in": "mTASK", "in_general": "Each meta-GGA is self-consistent on the ground state's structure and magnetic order, without spin–orbit coupling. Against measured gaps, our mean signed errors for s–p semiconductors and for insulators over 4.5 eV were: TASK +0.1 and −0.5 eV, mTASK +0.4 and +0.5, LAK −0.2 and −2.4, HLE17 −0.3 and −1.7, and r²SCAN −0.6 and −2.5. All were low for oxides with empty d shells, and TASK averaged −0.7 in oxides and fluorides. VASP gives the levels, and our own scripts find the band edges. Any check in GPAW calls Libxc through a wrapper of our own for LAK and HLE17, and makes some of its PAW files afresh.", "caveats": ["With Tl, Pb or Bi, mTASK's gaps lay 1.0 eV over the measured ones on average in our six tests, partly for want of spin–orbit coupling."]}, "notes": ["With Tl, Pb or Bi, mTASK's gaps lay 1.0 eV over the measured ones on average in our six tests, partly for want of spin–orbit coupling."], "structure": {"cell": {"a": 13.547, "b": 5.536, "c": 9.178, "beta": 95.73}, "sites": [["Bi", "2a", 0, 0, 0], ["Bi", "4c", 0.0693, 0.6078, 0.7119], ["Bi", "4c", 0.1251, 0.0232, 0.4206], ["Bi", "4c", 0.193, 0.5953, 0.1392], ["O", "2b", 0, 0.8096, 0.5], ["O", "4c", 0.0573, 0.8233, 0.2257], ["O", "4c", 0.107, 0.7295, 0.9499], ["F", "2b", 0, 0.3037, 0.5], ["F", "4c", 0.0578, 0.3321, 0.2169], ["F", "4c", 0.1418, 0.972, 0.6918], ["F", "4c", 0.179, 0.2434, 0.981], ["F", "4c", 0.1894, 0.6587, 0.4643], ["F", "4c", 0.2439, 0.9671, 0.2419]], "relaxed_in": "r²SCAN", "starting_structure": "a measured one from the Crystallography Open Database"}, "values": {"band_gap_in_mTASK_in_eV": 5.84, "excess_of_the_least_direct_gap_over_the_band_gap_in_mTASK_in_eV": 0.03}, "notes_on_the_results": {"notes": ["Band gap in mTASK, by VASP, on the structure that r²SCAN gave: 5.84 eV, indirect, from a point near k = (0, 0.26, 0.5) to the zone-boundary point k = (1, 0, 0). The least direct gap is 5.87 eV, at the zone-boundary point k = (1, 0, 0). Here k is in the reciprocal axes of the conventional cell.", "Band gap in r²SCAN itself, by our DFT code in the ground state: 4.53 eV, indirect, from a point near k = (0, 0.35, 0.5) to the zone-boundary point k = (1, 0, 0)."]}, "run_times": {"this_calculation": ["VASP, mTASK ground state and band-edge search (23 atoms, 30 k-points): 23 min on 16 vCPUs (AMD EPYC)."]}}